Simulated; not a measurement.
{"defect": "a dangling bond on Si, backed by three O", "passivant": "P in place of the Si", "place": "5.9 Å into the amorphous SiO₂ from interface 1, Si(001) under nitrided SiO₂", "stack": "nitrided SiO₂ on Si(001)", "series": ["one dangling bond's passivants (at H148, a dangling bond on Si, backed by three O) in a stack of nitrided SiO₂ on Si(001), by the passivant", "P in place of the Si on the dangling bonds in a stack of nitrided SiO₂ on Si(001)"], "model": "The clean cell has 262 atoms and is 12.2 × 12.2 Å in the plane. It repeats 18 Å of Si and 12 Å of amorphous SiO₂, with no vacuum. In the plane the Si has r²SCAN's lattice constant (a = 5.444 Å). The film is one small, fully bonded network of about 2.3 g/cm³, which stands in for the glass. It has six N atoms near interface 1 and three near interface 2, but its band edges and permittivity are taken as the pure oxide's. The channel's atoms with one, two and three bonds to O or N number 4, 4 and 2 at interface 1, and 4, 6 and 1 at interface 2. The cell is one of 48 networks that were annealed by switching bonds under a model of springs, with five H atoms on chosen sorts of site. The learned potential PET-MAD relaxed the lowest, and r²SCAN chose among eight for a low energy, a clean gap, a small field in the channel and a usual density. The cell was aged until 47 anneals and pushes with PET-MAD proposed nothing that r²SCAN put 0.01 eV lower. r²SCAN then relaxed its atoms and its period. A real interface has many local structures, and this is only one.", "method": "Plane-wave PAW DFT in our DFT code, with waves that fade out about a cutoff of 510 eV and end at 561, the one k-point (¼, ¼, ¼) and 0.01 eV of Gaussian smearing. The meta-GGA r²SCAN and the screened hybrid HSE06 each relaxed all the atoms, at a fixed lattice. The learned potential PET-MAD, which knows no charge, relaxed 11 starts of the bare defect and 14 with the passivant, and proposed their forms. Rough neutral single points, and then the relaxed states' orbitals, suggested which charges could be stable with the Fermi level between about -1.6 and 2.7 eV on HSE06's scale below. No charge past ±4 was tried, nor past ±2 in a cell that differs from the clean one only by an O atom or an added H. r²SCAN relaxed the likeliest forms, and any that were built by rule, with the charge +1, 0 or −1 when bare and +1 or 0 with the passivant. HSE06 relaxed the lowest of them, and further starts. Each charge's lowest state was then solved again with a free spin and a search for lower electronic states. A charge counts only if it stays at the defect, and its periodic images are removed by this study's own solution of Komsa and Pasquarello's model for layered dielectrics. The single points are only of the charges that HSE06 holds. So small a cell can't show a shallow level. A layer's band edges are calculated apart, in the same functional on a k-mesh, and lined up by the potential at its inner atoms. They are the bulk material's, and lack a thin layer's confinement, though a monolayer's are those of the lone sheet. A crystal's have r²SCAN's shift from spin–orbit coupling, which nothing else has, and a glass's lie in the tails of its bands. No energy has vibrations or temperature.", "known_errors": "Against 10 measured activation energies of H₂'s reaction with dangling bonds and of the H's loss, with zero-point terms, HSE06 was 0.35 eV off on average (16% of their size). That missed our marks, but beat predicting no change between like cases. The others' mean misses were: HISS 0.36 eV (17%), r²SCAN 0.39 eV (18%). At the Si and Ge of a channel, its barriers counted from H₂ in the gas were on average 0.33 eV too low (21%), and its energies to free an H atom 0.48 eV too high (18%). Some of the measured barriers count from H₂ dissolved in the oxide, which could move that first error by 0.1 eV (6%) either way. Those are all in Si, SiGe, SiC or SiO₂, and no other material's, passivant's or step's energy was checked. r²SCAN's anharmonic X–H stretches were on average 2.6% from 12 measured ones, some of them on free surfaces. That failed our check, as it did no better between like cases than predicting no change. Against 10 measured levels of dangling bonds at Si and SiC under SiO₂, HSE06 was 0.58 eV off on average (28% of the gap). That failed our check, as it did no better between like cases than predicting no change. On Si its +1/0 levels were on average 0.31 eV too low (28%), and its 0/−1 levels 0.13 eV too high (12%). On SiC those of a C adatom over a second-layer C, which may not be the measured centre, were 2.01 eV too high (62%). Against 46 measured levels of main-group defects in bulk crystals, placed in the middle of such stacks' channels, HSE06 gave a value for 43, and was 0.13 eV off on average (7% of the gap). That missed our marks, but beat predicting no change between like cases. Against 24 measured levels of transition metals placed likewise, HSE06 was 0.18 eV off on average (13% of the gap). That passed our check. Against 9 measured levels in insulators, which are less surely assigned, HSE06 gave a value for 7, and was 0.54 eV off on average (8% of the insulator's calculated gap), mostly too low. That missed our marks, but beat predicting no change between like cases. Against 36 measured valence offsets at insulators, HSE06 was 0.73 eV off on average (36% of their size), mostly too low. That missed our marks, but beat predicting no change between like cases. HSE06's isotropic hyperfine couplings were a median of 22% from 9 measured ones. That missed our marks, but beat predicting no change between like cases. A 4×4 k-mesh moved r²SCAN's formation energies of seven defects by up to 0.03 eV (about 1%) in a stack on Si that is 12 Å wide, and a Si vacancy's by 0.18 eV (about 5%) in one of 11 Å. The search for forms had one round unless the method says two, and it can miss a lower one, above all in a glass. After one round, a harder search put some charge over 0.1 eV lower in r²SCAN in 18 of 70 random defects, by 0.55 eV on average (19% of those formation energies) and up to 1.3. After two, a third round did so in 8 of 50 others, by 0.47 eV on average (23% of those formation energies) and up to 1.0. A state with fewer than two unpaired electrons had our DFT code's light search for lower electronic states, and its standard one lowered none of 180 such states. In 139 defects, VASP's r²SCAN levels on the same structures differed by 0.02 eV on average (0.8% of the first layer's HSE06 gap). In 73 cases drawn at random, a wider search from another seed found a passivated form over 0.1 eV lower in r²SCAN for 21, by up to 3.44 eV (74% of its binding energy). In 69 cases, VASP's r²SCAN binding energy on the same structures differed by 0.03 eV on average (0.5%).", "notes": ["Bare: The defect may have further levels in its own layer's wider gap, since a charge whose orbital lies in the bands of Si can't be kept on it here.", "Bare: At a level outside the gap of Si, one of the two charges would in time give its carrier to those bands. It stays at the defect here, since this thin cell's gap is wider or its own atoms hold it.", "With the passivant: Other charges were tried only in r²SCAN, which gave none that HSE06 took up. This cell can't show a shallow level.", "With the passivant: The defect may have further levels in its own layer's wider gap, since a charge whose orbital lies in the bands of Si can't be kept on it here."], "conventions": "Edges, levels and orbitals count from each functional's own valence edge of Si, where that layer comes nearest to the bare defect. A built-in field makes that edge vary with depth, which moves any energy that changes the charge. A binding energy is what it takes to remove the passivant, and a reaction energy is negative where passivation gives energy off. A solid element has its r²SCAN structure, a dense k-mesh, and no spin unless it's Cr, Mn, Fe, Co or Ni. An energy at an edge or at mid-gap has the Fermi level there in Si, and each defect in its lowest held charge. Atoms keep their numbers in the clean stack, added ones follow those, and z runs across the layers. Each near atom is at its periodic image nearest the defect, so a bond may cross the cell's edge. An IAO charge is an atom's charge in our DFT code's intrinsic atomic orbitals.", "band_edges_eV": {"HSE06": {"Si": {"valence": 0.0, "conduction": 1.13}, "amorphous SiO₂": {"valence": -3.78, "conduction": 3.69}}, "HISS": {"Si": {"valence": 0.0, "conduction": 1.41}, "amorphous SiO₂": {"valence": -4.28, "conduction": 4.26}}, "TASK": {"Si": {"valence": 0.0, "conduction": 1.0}, "amorphous SiO₂": {"valence": -3.59, "conduction": 4.91}}, "r²SCAN": {"Si": {"valence": 0.0, "conduction": 0.76}, "amorphous SiO₂": {"valence": -3.2, "conduction": 3.16}}, "G₀W₀ from HSE06, in the bulk crystal, on HSE06's scale, with no like correction to the defect's levels": {"known_error": "G₀W₀'s edges aren't shown to be better than the hybrids'. It has no vertex terms or vibrations, its gap of Si is 1.41 eV, or 26% over the 1.12 measured at room temperature, and a start from r²SCAN made seven crystals' gaps 6 to 15% narrower.", "Si": {"valence": -0.55, "conduction": 0.86}}}, "reaction_energy_at_mid-gap_eV": {"exchanging atoms with black P and Si": {"HSE06": 0.84, "HISS": 0.98, "r²SCAN": 1.03}}, "effect on the gap of Si": {"bare, it has a deep level in the gap; with the passivant, it is neutral across the gap": ["HSE06", "HISS"], "bare, it is neutral across the gap; with the passivant, it is neutral across the gap": ["r²SCAN"]}, "lowest_held_charges_as_the_Fermi_level_rises_through_that_gap": {"bare": {"HSE06": ["+1", "0"], "HISS": ["+1", "0"], "TASK": ["0"], "r²SCAN": ["0"]}, "passivated": {"HSE06": ["0"], "HISS": ["0"], "r²SCAN": ["0"]}}, "charge_transition_levels_eV": {"bare": {"+1/0": {"HSE06": 0.18, "HISS": 0.38, "TASK": -0.12, "r²SCAN": -0.2}, "0/−1": {"HSE06": 1.85, "HISS": 2.24, "TASK": 1.85, "r²SCAN": 1.53}}, "passivated": "No deep level was found."}, "agreement_of_the_functionals": {"all_give_the_reaction_with_the_elements_one_sign": true, "all_give_one_effect_on_the_gap": false}, "bare_at_mid-gap_in_HSE06": [{"charge": "0", "net_spin_moment_mu_B": 1, "atoms": [{"atom": "Si147", "bonds_angstrom": {"O196": 1.635, "O199": 1.637, "O206": 1.639}, "bond_angles_degrees": [102.9, 113.1, 113.6], "iao_charge": 1.37, "iao_charge_in_the_clean_stack": 1.58}], "largest_move_of_a_host_atom_angstrom": {"within 5 Å": 0.06, "beyond": 0.05}, "hirshfeld_spins": {"Si147": 0.62}, "hyperfine_couplings_MHz": [{"atom": "Si147", "isotope": "Si-29", "isotropic": -1101.6, "principal_values": [-1214.5, -1045.4, -1044.9]}, {"atom": "O206", "isotope": "O-17", "isotropic": -75.4, "principal_values": [-101.0, -63.3, -61.8]}, {"atom": "O196", "isotope": "O-17", "isotropic": -61.9, "principal_values": [-85.7, -50.5, -49.5]}, {"atom": "O199", "isotope": "O-17", "isotropic": -51.9, "principal_values": [-76.5, -40.1, -39.1]}], "localised_orbitals": [{"eV": -0.68, "spin": "up", "filling": 1.0, "share_on_the_near_atoms": 0.95, "largest_shares": {"Si147": 0.57, "O206": 0.1, "O196": 0.09, "O199": 0.09}}], "included_correction_for_periodic_images_eV": 0.0}], "passivated_in_HSE06": [{"charge": "0", "net_spin_moment_mu_B": 0, "atoms": [{"atom": "P263", "bonds_angstrom": {"O199": 1.629, "O196": 1.63, "O206": 1.64}, "bond_angles_degrees": [94.9, 102.1, 103.7], "iao_charge": 1.29}], "new_bonds_angstrom": {"O196–P263": 1.63, "O199–P263": 1.63, "O206–P263": 1.64}, "largest_move_of_a_host_atom_angstrom": {"within 5 Å": 0.13, "beyond": 0.09}, "localised_orbitals": [{"eV": -1.81, "spin": "both", "filling": 1.0, "share_on_the_near_atoms": 0.62, "largest_shares": {"P263": 0.33, "O206": 0.09, "O199": 0.08, "O196": 0.08}}], "included_correction_for_periodic_images_eV": 0.0, "near_atoms_angstrom": {"P263": [0.0, 0.0, 0.0], "O199": [0.48, 0.15, -1.55], "O196": [-1.38, -0.79, -0.36], "O206": [-0.55, 1.5, 0.38], "Si176": [1.8, 0.95, -2.07], "Si159": [-1.82, -2.36, -0.5], "Si156": [-0.2, 2.85, 1.26], "O200": [1.57, 2.44, -1.45], "O248": [3.11, 0.4, -1.28], "O249": [0.31, 0.11, 3.38], "O253": [-1.08, -3.24, 0.64], "O211": [1.49, -3.04, 1.04], "O227": [1.6, -2.73, -1.63], "O190": [2.59, -0.67, 2.36], "O239": [-2.17, -0.72, 2.96], "O226": [1.35, 3.3, 1.2], "O238": [-0.19, -2.42, 2.98]}}], "charges_tried_and_not_held_with_the_passivant": {"r²SCAN": {"+1": "a hole lay in the stack's own filled states, wholly or in part"}}, "run_times": ["r²SCAN relaxation in our DFT code, 7 runs (261 to 262 atoms): 54 to 1,230 s each on 16 vCPUs (AMD EPYC, Intel Xeon).", "search of the defect's forms with the learned potential PET-MAD, 2 runs (261 atoms): 213 to 256 s each on 16 vCPUs (AMD EPYC).", "r²SCAN single point with a search for lower states in our DFT code, 5 runs (261 to 262 atoms): 105 to 1,019 s each on 16 vCPUs (AMD EPYC).", "r²SCAN rough single points on the proposed forms in our DFT code, 3 runs (261 atoms): 73 to 116 s each on 16 vCPUs (AMD EPYC, Intel Xeon).", "HSE06 relaxation in our DFT code, 4 runs (261 to 262 atoms): 18 to 27 s each on one H200.", "HSE06 single point with a search for lower states in our DFT code, 4 runs (261 to 262 atoms): 33 to 48 s each on one H200.", "HISS single point with a search for lower states in our DFT code, 4 runs (261 to 262 atoms): 49 to 62 s each on one H200.", "TASK single point with a search for lower states in our DFT code, 4 runs (261 to 262 atoms): 126 to 253 s each on 16 vCPUs (AMD EPYC).", "HSE06 relaxation in our DFT code (261 atoms): 255 s on 16 vCPUs (AMD EPYC).", "HSE06 single point with a search for lower states in our DFT code (261 atoms): 2,297 s on 32 vCPUs (Intel Xeon).", "HISS single point with a search for lower states in our DFT code (261 atoms): 51 s on one H100."]}